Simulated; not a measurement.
{"what": "The least recoil energy that knocks GeH off a surface, as in sputtering and in the ion step of plasma atomic layer etching", "surface": "Si₀.₅Ge₀.₅(100)-(2×1), with one H on each dimer atom, then modified (added O: 24 in the cell, or 19.6 per nm²)", "kick": "It's given to the group GeH, led by its Ge, along the outward normal.", "series": "Other records change the material, its ending, the modifier, its coverage, the kicked atoms or the angle.", "method": "Born–Oppenheimer molecular dynamics in plane-wave PAW DFT, with r²SCAN in VASP, a cutoff of 400 eV and no dipole correction. It has a shifted 2×2 mesh, Gaussian smearing of 0.08 eV, whose free energy it follows, and the PAW files Ge, H, O and Si.", "search": "The kicked atoms are given one common velocity, and the rest start still, at 0 K. Velocity Verlet moves them on VASP's forces, with no thermostat and a time step that keeps each move under about 0.1 Å. As bonds stretch, the electrons are solved again from spin-polarised starts, and a lower state is taken. A trial near the threshold then goes back to about where that state became the lower. The energy that it still gains is added to the outward motion of the kicked atoms and their ligands. A trial ends once the leading atom has turned back, or has come clear, with whatever it carries, by 2.5 Å more than the covalent radii's sum and at least 4 Å, or by 0.8 Å less once it's over the whole slab and pulled by under 0.2 eV/Å. One that does neither in 1.6 ps or 700 steps, or that nears the slab's next image, counts as not leaving. One that is clear counts as leaving if it has energy to spare. That is its kinetic energy along the normal, less the binding that remains and the numerical drift of the total energy, of which a hot molecule, or one with atoms that weren't kicked, is charged only its rise's share. The binding comes from the slab and the fragment calculated apart, each neutral and as it stands. Kicks are tried until one that takes it off and one that doesn't lie within 6%. That assumes that a stronger kick never does less, which can fail where the atom runs into others or can take them with it.", "limits": "This is one site and one direction, and counts only the first flight. What leaves is taken to be neutral, and the electrons stay in their lowest state that was found. Their total spin is free to change, which a real flight may be too quick for, and would then cost more. There are no vibrations, which would spread the threshold, and no spin–orbit coupling, which would lower it for a heavy open-shell atom. It isn't the ion energy at which sputtering begins, since an ion passes on only part of its energy, and that has to be turned outwards.", "check_against_measurements": "Three thresholds in r²SCAN were checked against electron-beam damage. A threshold's largest part is the energy to free an atom, which was checked by 24 elements' cohesive energies, without zero-point or spin–orbit terms. In r²SCAN those are a mean of 0.36 eV (6%) off, and the differences between elements 0.51 eV (25%), of which 94% have the right sign. The three thresholds meet the marks that were set beforehand, and those differences miss theirs, of 20%. Neither check has a surface of this sort, so it's unchecked.", "slab": "Ge₂₈H₂₄O₂₄Si₂₈, over 122 Å². The slab was cut from the bulk crystal, with 7 atomic layers and an H-capped back. The lowest 2 layers and their H are held. Of the surface before its modification: The alloy is one random arrangement, with each layer half Ge and every dimer Si–Ge, whereas Ge gathers at a real face. The modified layer is the lowest, in r²SCAN+rVV10 in our DFT code, of those that learned potentials proposed after 10,544 trial structures. A plasma leaves a layer that is less ordered, and often thicker. Its lattice is r²SCAN+rVV10's, from our DFT code. Its free atoms were relaxed in r²SCAN in VASP, to a largest force of 0.03 eV/Å.", "threshold_in_r²SCAN": {"no_threshold": "The search was stopped unfinished, for want of computing time. A kick of 20.59 eV didn't take the Ge off."}, "doubts": ["Some of these results are doubtful; see the notes after them."], "the_kicked_atoms": {"about": "In r²SCAN, before the kick. Bonds are judged by distance, up to 1.25 times the covalent radii's sum, but none is counted between a compound's cations, and only one for an H on a non-metal. Bader's charges scatter by about 0.1 e between like atoms, and divide a bond between the host's own atoms unreliably.", "kicked_mass_Da": 73.6, "depth_of_the_Ge_under_the_highest_atom_Å": 1.85, "bonds_to_the_rest_Å": {"Ge–O": [1.76, 1.77, 1.79]}, "bonds_within_the_group_Å": {"Ge–H": [1.51]}, "Bader_charges_e": {"the_kicked_Ge": 2.1, "the_whole_group": 1.87, "mean_of_the_atoms_that_hold_it": {"O": -1.43}}, "the_slab's_gap_on_these_k_points_eV": 1.46}, "frozen_removal_energy": {"about": "The energy to take the kicked atoms far away with every atom frozen, theirs and the slab's, as single points on the r²SCAN structure. The slab and the free atoms are each neutral, and each the lowest that a few starting spins led to. The other methods start from r²SCAN's electronic states, and only rVV10 has long-range dispersion. Nothing relaxes, so it's more than a desorption energy.", "eV": {"r²SCAN": 11.55, "r²SCAN+rVV10": 11.73, "PBEsol": 11.35, "RPBE": 9.87, "HSE06": 11.8}, "the_methods": "agree that it costs energy", "spread_eV": 1.93, "spread_%_of_r²SCAN's": 16.7, "moments_in_r²SCAN_μB": {"free GeH": 1, "the slab that is left": 2.99}}, "trials_in_r²SCAN": [{"kick_eV": 16.47, "outcome": "the Ge turned back", "kicked_atoms_that_tore_off_the_Ge": ["H"], "others_that_flew_clear_and_were_taken_out": ["H, with 0.21 eV along the normal"], "after_fs": 179, "steps_calculated": 138, "highest_rise_of_the_group's_centre_Å": 3.32, "gained_by_changes_of_spin_state_eV": 0.01, "drift_of_the_total_energy_%_of_the_kick": 1.1}, {"kick_eV": 20.59, "outcome": "the Ge turned back", "after_fs": 273, "steps_calculated": 327, "highest_rise_of_the_group's_centre_Å": 5.67, "gained_by_changes_of_spin_state_eV": 0.05, "drift_of_the_total_energy_%_of_the_kick": 0.8}], "tests_of_the_method": {"The frozen removal energy in r²SCAN on a Γ-centred 3×3 mesh": {"eV": 11.55, "difference_eV": 0.0, "difference_%": 0.0}}, "structure": {"about": "In Å, with atoms counted from 0.", "cell": [[11.067, 0.0, 0.0], [0.0, 11.067, 0.0], [0.0, 0.0, 27.0]], "symbols": ["Si", "Si", "Ge", "Si", "Ge", "Si", "Ge", "Ge", "Ge", "Si", "Ge", "Si", "Si", "Si", "Ge", "Ge", "H", "H", "H", "H", "H", "H", "H", "H", "H", "H", "H", "H", "H", "H", "H", "H", "Si", "Ge", "Ge", "Si", "Si", "Si", "Si", "Ge", "Ge", "Ge", "Ge", "Ge", "Ge", "Si", "Ge", "Si", "Ge", "H", "H", "H", "O", "H", "O", "O", "O", "O", "H", "O", "O", "Si", "Si", "Si", "Si", "Si", "Si", "Ge", "H", "H", "O", "O", "O", "O", "O", "O", "O", "H", "O", "O", "Ge", "Si", "Ge", "Ge", "Si", "Ge", "Si", "Si", "Si", "Si", "Si", "Ge", "Ge", "O", "O", "O", "O", "O", "O", "O", "Ge", "Ge", "Ge", "O"], "positions": [[8.3, 5.533, 2.959], [0.0, 8.3, 2.959], [8.3, 0.0, 2.959], [0.0, 2.767, 2.959], [2.767, 5.533, 2.959], [5.533, 8.3, 2.959], [2.767, 0.0, 2.959], [5.533, 2.767, 2.959], [9.683, 4.15, 4.343], [1.383, 6.917, 4.343], [9.683, 9.683, 4.343], [1.383, 1.383, 4.343], [4.15, 4.15, 4.343], [6.917, 6.917, 4.343], [4.15, 9.683, 4.343], [6.917, 1.383, 4.343], [7.483, 4.721, 2.046], [9.133, 6.326, 2.044], [0.831, 9.102, 2.049], [10.237, 7.505, 2.044], [7.467, 10.225, 2.018], [9.121, 0.841, 2.006], [10.257, 1.954, 2.036], [0.807, 3.582, 2.037], [3.584, 6.371, 2.0], [1.93, 4.685, 2.029], [6.342, 9.119, 2.042], [4.724, 7.488, 2.036], [1.928, 10.234, 2.017], [3.598, 0.842, 2.015], [6.372, 3.599, 2.017], [4.704, 1.916, 2.021], [0.074, 5.563, 5.686], [2.729, 8.3, 5.792], [11.039, 0.018, 5.704], [2.812, 2.725, 5.719], [5.58, 11.035, 5.711], [1.557, 4.265, 6.998], [1.26, 9.669, 7.091], [4.17, 1.208, 7.137], [6.95, 9.687, 7.139], [2.685, 5.567, 8.699], [11.141, 8.279, 8.64], [8.358, 11.056, 8.655], [1.329, 6.886, 10.314], [9.993, 9.908, 10.017], [8.854, 9.364, 12.041], [10.773, 7.373, 13.666], [2.528, 8.771, 13.241], [9.633, 2.164, 12.265], [3.384, 8.878, 14.485], [7.344, 6.069, 13.932], [0.044, 10.871, 10.774], [-0.26, 11.782, 13.13], [1.921, 12.317, 9.108], [5.267, 9.202, 9.868], [1.332, 7.482, 13.437], [0.66, 3.237, 10.048], [10.538, 7.108, 15.092], [3.57, 8.548, 11.804], [10.046, 8.756, 13.242], [2.571, 11.008, 8.399], [4.002, 9.691, 10.741], [1.977, 2.303, 10.338], [6.763, 5.099, 13.0], [5.366, 0.826, 12.392], [0.759, 11.366, 12.167], [4.091, 3.818, 12.513], [8.139, 10.464, 12.815], [2.753, 3.997, 13.244], [2.866, 9.95, 9.617], [7.671, 3.761, 12.876], [4.691, 2.182, 12.915], [4.315, 11.099, 11.437], [6.728, 1.022, 11.546], [1.7, 12.643, 11.76], [5.623, -0.17, 13.659], [5.983, 0.209, 14.466], [1.681, 10.267, 12.877], [5.235, 4.822, 13.453], [5.484, 5.566, 5.766], [8.271, 8.317, 5.678], [8.236, 2.79, 5.811], [4.145, 6.978, 7.324], [6.671, 4.047, 7.166], [9.779, 7.073, 6.994], [9.546, 1.243, 7.065], [5.712, 8.307, 8.582], [8.868, 5.645, 8.554], [0.092, 3.413, 8.523], [7.406, 6.902, 10.728], [10.422, 5.339, 11.221], [8.846, 3.292, 11.563], [6.753, 7.279, 9.303], [9.958, 4.474, 8.736], [-0.568, 2.009, 8.145], [10.134, 6.136, 12.819], [8.847, 6.287, 10.125], [7.457, 4.919, 8.32], [7.625, 8.08, 11.769], [5.451, 2.647, 8.664], [3.817, 3.813, 10.069], [7.35, 1.817, 10.033], [6.64, 5.713, 11.466]], "held_atoms": [0, 1, 2, 3, 4, 5, 6, 7, 8, 9, 10, 11, 12, 13, 14, 15, 16, 17, 18, 19, 20, 21, 22, 23, 24, 25, 26, 27, 28, 29, 30, 31], "kicked_atoms": [48, 50], "direction_of_the_kick": [0, 0, 1], "moves_of_over_0.2_Å_by_the_end_of_the_trial_at_20.59_eV": {"Ge 34": [0.07, 0.05, 0.22], "Si 38": [0.27, 0.15, 0.09], "Ge 39": [0.17, 0.35, -0.25], "Ge 41": [0.23, 0.09, 0.01], "Ge 42": [0.29, 0.18, 0.15], "Ge 43": [0.25, -0.27, 0.24], "Ge 44": [0.11, 0.04, 0.19], "Si 45": [0.14, -0.2, 0.55], "Ge 46": [0.44, -0.16, 0.93], "Si 47": [-0.94, 0.24, 2.08], "Ge 48": [-4.75, -1.31, 5.39], "H 49": [0.3, 0.69, -0.79], "H 50": [-4.57, -2.21, 5.49], "H 51": [-0.16, -0.46, 0.56], "O 52": [-0.64, 0.48, 0.12], "H 53": [0.1, 0.82, -0.08], "O 54": [-0.09, 0.17, -0.27], "O 55": [-0.19, -0.58, 0.3], "O 56": [-2.79, 1.04, 3.81], "O 57": [0.27, 0.2, 0.02], "H 58": [-1.22, -0.85, 1.07], "O 59": [-0.97, -0.01, -1.24], "O 60": [-1.01, -0.2, 1.6], "Si 61": [0.31, 0.34, -0.05], "Si 62": [-0.18, -0.18, -0.11], "Si 64": [0.08, -0.13, 0.21], "Si 65": [-0.03, -0.67, 0.21], "Si 66": [-0.31, 0.27, -0.06], "Ge 67": [0.03, -0.52, 0.0], "H 68": [0.57, 0.14, 0.49], "H 69": [0.19, -0.34, 0.19], "O 70": [0.84, 0.82, -0.03], "O 71": [0.56, 0.39, -0.11], "O 72": [-0.21, -0.69, 0.1], "O 73": [-0.05, -1.01, 0.61], "O 74": [-0.51, -0.68, -0.26], "O 75": [0.14, -0.25, -0.23], "O 76": [0.42, -0.24, 0.27], "H 77": [0.32, -1.56, -0.52], "O 78": [-1.06, -0.14, -0.13], "O 79": [0.36, -0.85, -0.14], "Ge 83": [0.37, -0.03, 0.0], "Si 84": [0.25, 0.07, 0.13], "Ge 85": [0.03, 0.21, 0.24], "Si 86": [0.02, 0.03, 0.26], "Si 87": [0.19, -0.1, 0.29], "Si 88": [0.07, 0.26, 0.45], "Si 89": [0.01, 0.25, 0.16], "Si 90": [0.16, 0.1, 0.51], "Ge 91": [2.18, 1.27, 2.96], "Ge 92": [-0.44, -0.51, 0.1], "O 93": [0.41, 0.18, 0.35], "O 94": [0.21, 0.39, 0.29], "O 95": [-0.22, 0.34, 0.22], "O 96": [1.18, 0.95, 2.43], "O 97": [0.04, -0.06, 0.52], "O 98": [0.18, 0.16, 0.1], "O 99": [0.36, -0.11, 0.69], "Ge 102": [-0.35, -0.61, -0.01], "O 103": [-0.15, 0.34, 0.56]}}, "notes_on_the_results": {"doubts": ["A kick of 16.47 eV already tears H off the Ge, which stays. So the kick that the Ge needs doesn't show how strongly it's held."]}, "run_times": ["r²SCAN relaxation in VASP (104 atoms): 1,982 s on 32 vCPUs (AMD EPYC).", "single point in VASP (r²SCAN), 4 runs (102 to 104 atoms): 158 to 1,825 s each on 32 vCPUs (AMD EPYC, Intel Xeon).", "single points of a free atom or molecule in VASP, in several spin states (r²SCAN) (2 atoms): 50 s on 16 vCPUs (Intel Xeon).", "a leg of a r²SCAN trajectory in VASP, 18 runs (104 atoms): 3,271 to 5,007 s each on 32 vCPUs (AMD EPYC, Intel Xeon).", "single points in VASP (r²SCAN, r²SCAN+rVV10, PBEsol, RPBE), 2 runs (102 to 104 atoms): 266 to 1,212 s each on 32 vCPUs (Intel Xeon).", "single points of a free atom or molecule in VASP, in several spin states (r²SCAN, r²SCAN+rVV10, PBEsol, RPBE) (2 atoms): 72 s on 16 vCPUs (AMD EPYC).", "r²SCAN single point in VASP, with Bader's charges by critic2 (104 atoms): 145 s on 32 vCPUs (AMD EPYC).", "single points in VASP (r²SCAN, HSE06), 2 runs (102 to 104 atoms): 1,777 to 5,765 s each on 32 vCPUs (AMD EPYC, Intel Xeon).", "single points of a free atom or molecule in VASP, in several spin states (r²SCAN, HSE06) (2 atoms): 61 s on 16 vCPUs (AMD EPYC)."]}